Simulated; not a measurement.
{"series": "Mo(Cp)* + H* → Mo* + CpH* (CpH is cyclopentadiene, C5H6) (Cp is cyclopentadienyl, C5H5), on the clean faces of conductors", "what_changes": "the face", "about": "These values are gathered from the members' own records, and the series may have further members that aren't given here. A pair of members is compared in the methods that have both. The methods disagree on it if two put it in opposite orders, each by more than any stated margin, and it's otherwise too close to tell if one is within that margin. Signs are counted likewise. A percentage is null where the mean size is within the margin. Agreement between methods doesn't show that they're right.", "quantities": [{"quantity": "the reaction's energy, in eV", "methods_and_checks": ["Plane-wave PAW DFT. rev-vdW-DF2 made the structures and vibrations, from starts that learned potentials proposed, and r²SCAN+rVV10, optB88-vdW and RPBE are single points on those structures. optB88-vdW is close kin to rev-vdW-DF2, so their agreement shows little, and RPBE has no dispersion, so it binds large fragments too weakly. A star marks what is adsorbed. Each fragment is alone in its cell on a clean face, where a film that grows is crowded and rough. Energies are electronic, with no zero-point energy unless they say so. Against 9 binding energies of H, O and small molecules on Ru, Rh and Ir, derived from measurements, the mean absolute error was 0.33 eV (29% of the mean size) in rev-vdW-DF2, 0.49 (43%) in r²SCAN+rVV10, 0.33 (29%) in optB88-vdW and 0.29 (25%) in RPBE. In rev-vdW-DF2, all of them were too strong. RPBE's error is mostly that of NH₃ and two alkanes, which it binds too weakly or not at all. In rev-vdW-DF2, 7 differences between them of over 0.2 eV (0.61 on average) were 25% off, and 100% had the right sign. So rev-vdW-DF2 missed our pass mark (0.2 eV and 25%, with differences under 50% off and 85% right in sign). Trends between faces are barely tested. No measured case had a halogen, a precursor or a large ligand, or was on Mo or a compound. In all 26 whole reactions that were checked against tabulated enthalpies (of metal halides, carbonyls and RuO₄), all four methods put the way from the gaseous precursor to the film too far uphill, by a mean 1.6 to 1.9 eV a molecule (47% to 57% of the mean size). Their spread doesn't show this error, and how it's shared among the steps is unknown."], "members": [{"member": "Mo(110)", "note": "Mo(Cp)* has a ring that lies on the slab, and holds its Mo by only one carbon, so it's well on the way to splitting.", "rev-vdW-DF2": 0.64, "r²SCAN+rVV10": 0.68, "optB88-vdW": 0.59, "RPBE": 0.51}, {"member": "Mo(111)", "rev-vdW-DF2": 1.14, "r²SCAN+rVV10": 1.29, "optB88-vdW": 1.16, "RPBE": 1.51}, {"member": "Mo(321)", "rev-vdW-DF2": 0.9, "r²SCAN+rVV10": 1.02, "optB88-vdW": 0.75, "RPBE": 0.46}, {"member": "Mo₃Si(110)", "rev-vdW-DF2": 1.74, "r²SCAN+rVV10": 1.87, "optB88-vdW": 1.72, "RPBE": 1.98}, {"member": "Mo₅Si₃(110)", "rev-vdW-DF2": 2.25, "r²SCAN+rVV10": 2.33, "optB88-vdW": 2.26, "RPBE": 2.42}, {"member": "hexagonal MoSi₂(10-11)", "rev-vdW-DF2": 1.93, "r²SCAN+rVV10": 2.2, "optB88-vdW": 1.81, "RPBE": 1.9}, {"member": "tetragonal MoSi₂(110)", "rev-vdW-DF2": 1.33, "r²SCAN+rVV10": 1.46, "optB88-vdW": 1.38, "RPBE": 1.76}, {"member": "tetragonal MoSi₂(112)", "rev-vdW-DF2": 2.03, "r²SCAN+rVV10": 2.23, "optB88-vdW": 1.95, "RPBE": 2.06}, {"member": "β-Mo₂N(001)", "rev-vdW-DF2": 0.66, "r²SCAN+rVV10": 0.87, "optB88-vdW": 0.73, "RPBE": 1.37}], "agreement": {"margin": 0.05, "all methods but RPBE": {"on_each_member's_sign": {"agree": 9, "disagree": 0}, "on_each_pair's_order": {"agree": 33, "disagree": 0, "too_close_to_tell": 3}}, "all methods": {"on_each_member's_sign": {"agree": 9, "disagree": 0}, "on_each_pair's_order": {"agree": 31, "disagree": 2, "too_close_to_tell": 3}}, "r²SCAN+rVV10 against rev-vdW-DF2": {"on_each_member's_sign": {"agree": 9, "disagree": 0}, "on_each_pair's_order": {"agree": 34, "disagree": 0, "too_close_to_tell": 2}, "mean_difference": 0.148, "mean_absolute_difference_as_percent_of_the_mean_size": 10.5, "mean_absolute_difference_in_changes_between_members_as_percent_of_their_mean_size": 11.3}, "optB88-vdW against rev-vdW-DF2": {"on_each_member's_sign": {"agree": 9, "disagree": 0}, "on_each_pair's_order": {"agree": 34, "disagree": 0, "too_close_to_tell": 2}, "mean_difference": -0.03, "mean_absolute_difference_as_percent_of_the_mean_size": 4.5, "mean_absolute_difference_in_changes_between_members_as_percent_of_their_mean_size": 12.5}, "RPBE against rev-vdW-DF2": {"on_each_member's_sign": {"agree": 9, "disagree": 0}, "on_each_pair's_order": {"agree": 32, "disagree": 2, "too_close_to_tell": 2}, "mean_difference": 0.15, "mean_absolute_difference_as_percent_of_the_mean_size": 20.2, "mean_absolute_difference_in_changes_between_members_as_percent_of_their_mean_size": 55.2}}}, {"quantity": "the barrier, as the rise from the reactants to the highest of them, the top and the products, in eV", "methods_and_checks": ["Plane-wave PAW DFT. rev-vdW-DF2 made the structures and vibrations, from starts that learned potentials proposed, and r²SCAN+rVV10, optB88-vdW and RPBE are single points on those structures. optB88-vdW is close kin to rev-vdW-DF2, so their agreement shows little, and RPBE has no dispersion, so it binds large fragments too weakly. A star marks what is adsorbed. Each fragment is alone in its cell on a clean face, where a film that grows is crowded and rough. Energies are electronic, with no zero-point energy unless they say so. Against 15 barriers of small molecules on Ru, Rh, Ir and NiAl, derived from measurements (three are those of functionals that match molecular beams, one of them RPBE), the mean absolute error was 0.41 eV (46% of the mean size) in rev-vdW-DF2, 0.50 (55%) in r²SCAN+rVV10, 0.35 (39%) in optB88-vdW and 0.16 (18%) in RPBE. On average rev-vdW-DF2 put the 7 from the gas 0.56 eV (77%) too low, the 5 splittings on the surface 0.29 eV (31%) too low and the 3 recombinations 0.28 eV (22%) too high. In rev-vdW-DF2, 29 differences between them of over 0.2 eV (0.87 on average) were 58% off, and 86% had the right sign. So rev-vdW-DF2 missed our pass mark (0.2 eV and 25%, with differences under 50% off and 85% right in sign). RPBE met it. Trends between faces are barely tested. No measured case had a halogen, a precursor or a large ligand, or was on Mo or a silicide. In all 26 whole reactions that were checked against tabulated enthalpies (of metal halides, carbonyls and RuO₄), all four methods put the way from the gaseous precursor to the film too far uphill, by a mean 1.6 to 1.9 eV a molecule (47% to 57% of the mean size). Their spread doesn't show this error, and how it's shared among the steps is unknown."], "members": [{"member": "Mo(110)", "note": "Mo(Cp)* has a ring that lies on the slab, and holds its Mo by only one carbon, so it's well on the way to splitting. ", "rev-vdW-DF2": 0.87, "r²SCAN+rVV10": 0.93, "optB88-vdW": 0.83, "RPBE": 0.8}, {"member": "Mo(111)", "note": "On the lowest proposed path DFT couldn't converge this step's saddle, so the barrier is only an estimate, which may be too high or too low.", "r²SCAN+rVV10": 2.33, "optB88-vdW": 2.23, "RPBE": 2.57}, {"member": "Mo(321)", "rev-vdW-DF2": 1.72, "r²SCAN+rVV10": 1.88, "optB88-vdW": 1.6, "RPBE": 1.34}, {"member": "Mo₃Si(110)", "note": "On the lowest proposed path DFT couldn't converge this step's saddle, so the barrier is only an estimate, which may be too high or too low. The minimum just before the top, with the reactants side by side, lies 0.11 eV below them apart, so the barrier from there is that much higher.", "rev-vdW-DF2": 2.78, "r²SCAN+rVV10": 2.96, "optB88-vdW": 2.65, "RPBE": 2.74}, {"member": "Mo₅Si₃(110)", "rev-vdW-DF2": 3.69, "r²SCAN+rVV10": 3.92, "optB88-vdW": 3.65, "RPBE": 3.73}, {"member": "hexagonal MoSi₂(10-11)", "note": "On the lowest proposed path DFT couldn't converge this step's saddle, so the barrier is only an estimate, which may be too high or too low. ", "rev-vdW-DF2": 3.12, "r²SCAN+rVV10": 3.37, "optB88-vdW": 3.01, "RPBE": 2.96}, {"member": "tetragonal MoSi₂(110)", "note": "On a rigid slab the saddle has no imaginary mode, so its lowest one is left out of the rates. ", "rev-vdW-DF2": 2.17, "r²SCAN+rVV10": 2.44, "optB88-vdW": 2.12, "RPBE": 2.42}, {"member": "tetragonal MoSi₂(112)", "rev-vdW-DF2": 2.93, "r²SCAN+rVV10": 3.19, "optB88-vdW": 2.92, "RPBE": 3.04}, {"member": "β-Mo₂N(001)", "note": "On the lowest proposed path DFT couldn't converge this step's saddle, so the barrier is only an estimate, which may be too high or too low. The minimum just before the top, with the reactants side by side, lies 0.17 eV below them apart, so the barrier from there is that much higher.", "rev-vdW-DF2": 1.71, "r²SCAN+rVV10": 1.74, "optB88-vdW": 1.68, "RPBE": 2.22}]}]}